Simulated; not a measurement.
{"series": "Metals at charge +5 in amorphous Zr₂Al₂O₇", "what_changes": "the metal", "about": "These values are gathered from the members' own records, and the series may have further members that aren't given here. A pair of members is compared in the methods that have both. The methods disagree on it if two put it in opposite orders, each by more than any stated margin, and it's otherwise too close to tell if one is within that margin. Signs are counted likewise. A percentage is null where the mean size is within the margin. Agreement between methods doesn't show that they're right.", "quantities": [{"quantity": "the barrier to moving 10 Å from the lowest site, in eV", "methods_and_checks": ["Plane-wave PAW DFT, at Γ, as means over one to four periodic amorphous cells. The cells were quenched by a learned potential, or built by bond switching with an assumed chemistry and annealed by one, and then relaxed by DFT. r²SCAN found the structures. The other methods are single points at its lowest sites and its one or two highest tops, and may themselves prefer others. DD-PBE0 is PBE0 with 1/ε∞ of exact exchange. The guest is one added atom, and a charge is the whole cell's. The barriers missed their check, as singly charged ions' barriers in SiO₂ and As₂Se₃ were about a quarter too low, and most other films and charges are unchecked. Cells scatter by about 20%, and barriers over 2.8 eV are usually too high, as lower chains are missed."], "members": [{"member": "Ta", "note": "r²SCAN's cells give 8.39 and 6.95. Some have doubts on their state or path.", "r²SCAN": 7.67, "r²SCAN+rVV10": 7.62, "PBEsol": 7.02, "HSE06": 7.86, "DD-PBE0": 7.89}, {"member": "W", "note": "r²SCAN's cells give 5.71 and 5.56. Some have doubts on their state or path.", "r²SCAN": 5.64, "r²SCAN+rVV10": 5.66, "PBEsol": 5.11, "HSE06": 5.66, "DD-PBE0": 5.71}], "agreement": {"margin": 0.15, "all methods": {"on_each_member's_sign": {"agree": 2, "disagree": 0}, "on_each_pair's_order": {"agree": 1, "disagree": 0}}, "r²SCAN+rVV10 against r²SCAN": {"on_each_member's_sign": {"agree": 2, "disagree": 0}, "on_each_pair's_order": {"agree": 1, "disagree": 0}, "mean_difference": -0.015, "mean_absolute_difference_as_percent_of_the_mean_size": 0.5, "mean_absolute_difference_in_changes_between_members_as_percent_of_their_mean_size": 3.4}, "PBEsol against r²SCAN": {"on_each_member's_sign": {"agree": 2, "disagree": 0}, "on_each_pair's_order": {"agree": 1, "disagree": 0}, "mean_difference": -0.59, "mean_absolute_difference_as_percent_of_the_mean_size": 8.9, "mean_absolute_difference_in_changes_between_members_as_percent_of_their_mean_size": 5.9}, "HSE06 against r²SCAN": {"on_each_member's_sign": {"agree": 2, "disagree": 0}, "on_each_pair's_order": {"agree": 1, "disagree": 0}, "mean_difference": 0.105, "mean_absolute_difference_as_percent_of_the_mean_size": 1.6, "mean_absolute_difference_in_changes_between_members_as_percent_of_their_mean_size": 8.4}, "DD-PBE0 against r²SCAN": {"on_each_member's_sign": {"agree": 2, "disagree": 0}, "on_each_pair's_order": {"agree": 1, "disagree": 0}, "mean_difference": 0.145, "mean_absolute_difference_as_percent_of_the_mean_size": 2.2, "mean_absolute_difference_in_changes_between_members_as_percent_of_their_mean_size": 7.4}}}]}